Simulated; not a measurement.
{"conductor": "Rh (fcc)", "grain_boundary": "asymmetric 35.4° boundary (1 -4 1)/(-11 -4 5) (Σ27)", "guest": "O", "series": ["One O atom in each repeat of the asymmetric 35.4° boundary (1 -4 1)/(-11 -4 5) (Σ27) of Rh (fcc)"], "method_of_the_energies": "Plane-wave PAW DFT in our DFT code, at 0 K, without vibrations or spin–orbit coupling. The periodic cell has 224 atoms, and two boundaries about 17 Å apart, which an inversion makes alike. r²SCAN relaxed its atoms (to 0.015 eV/Å, on a coarser mesh, and without the program's test for saddles) and its third vector. The energies are single points on a mesh of 22 k-points in the whole zone, in a single layer along the normal, with a Gaussian smearing of 0.15 eV extrapolated to none, and with the search for lower electronic states on. Those in PBEsol and RPBE are on r²SCAN's structures, scaled evenly to each method's own bulk volume. The plane waves fade out smoothly around 540 eV in r²SCAN, 510 eV in PBEsol and 510 eV in RPBE. The segregation energy is the cost of moving the guest to the boundary from the perfect crystal, so a negative one favours the boundary. In the perfect crystal the guest has the lowest of 3 forms that r²SCAN relaxed, in holes that a learned potential proposed or in an atom's place. That cell is fixed, and has 144 sites and 72 k-points. Any of the host's atoms that are gained or lost count at the bulk's energy. The clean boundary has the same cutoffs and k-points.", "method_of_the_resistance": "Landauer transmission at zero bias between two semi-infinite perfect crystals, from plane-wave PAW DFT in our DFT code, in r²SCAN, PBEsol and LAK (the meta-GGA of Lebeda, Aschebrock and Kümmel), all on one structure. The junction's potential comes from a slab of 313 atoms, with about 15 Å or more of each crystal, k-points that span 38 Å or more, a Gaussian smearing of 0.1 eV and no search for lower electronic states. Each crystal's potential comes from a bulk run of its own. The plane waves fade out smoothly around 540 eV in r²SCAN, 510 eV in PBEsol and 570 eV in LAK. The conductance per area, G, is averaged over the electrons' energies at 300 K, with the atoms at rest, and is summed over 50 inequivalent k-points in r²SCAN, on a fixed mesh of 12×8. With G₁ and G₂ the perfect crystals' ballistic conductances, the specific resistance is 1/G − (1/G₁ + 1/G₂)/2, a formula that takes the arriving electrons' directions to be randomised. 1 fΩ m² is 10⁻¹⁵ Ω m². The junction is one boundary of the periodic cell, cut midway to the next on each side, and not relaxed again. The program's second, refined self-consistent run was left out.", "structure_found_by": "The clean boundary is the lowest that r²SCAN relaxed after a search on learned potentials. The learned potential PET-MAD relaxed one O atom in each of 166 of the boundary's holes, which gave 146 unlike sites that lie within 4 Å of its plane and beside a disturbed atom. This series takes that potential's three lowest, and others spread evenly over its ranks. This one was number 132 from the lowest, and r²SCAN relaxed it, with no annealing. The guests repeat with the cell.", "tests": "For three lone O and C atoms at such boundaries in Ru and Cu, finer meshes at the boundary changed the segregation energy by at most 0.025 eV (2.5%). A finer sum over k-points, with 15 Å of each crystal in place of 11, changed the added resistance by at most 3% of itself. Thicker grains weren't tested with a guest. Without one, grains about 1.7 times as thick changed the resistance by 7% in MoSi2, by 4% in Cu and by under 2% in seven other conductors. On 15 ordered grain boundaries in 11 conductors, 25 Å of each crystal in the slab changed the resistance by at most 0.5%. As a second code, SIESTA with TBtrans repeated 21 of our smaller general boundaries and faults in PBEsol, on the same structures and by the same formula. Of those, 9 had guests, and all were drawn at random. Our DFT code's whole resistance differed from SIESTA's by a median 0.9%, and by at most 19%.", "lab_check": "We found no usable measurement of what a known amount of an impurity adds to a boundary's resistance. On elemental metals' clean boundaries this method missed its lab check, as in earlier studies, since real polycrystals resisted up to several times as much. These energies haven't been compared with measurements.", "geometry": {"chosen": "At random, from the boundaries with unlike planes on the two sides that fit a small periodic cell, are turned by over 15° and lie over 10° from a symmetric one, leaving out those near Σ3 to Σ11. It stands for a general boundary, but isn't a draw from a real film's.", "lower grain": {"plane": "(1 -4 1)", "along_x": "[1 0 -1]"}, "upper grain": {"plane": "(-11 -4 5)", "along_x": "[1 -4 -1]"}, "disorientation_deg": 35.4, "that_smallest_equivalent_rotation's_axis_from_the_boundary's_normal_deg": 18, "sigma": 27, "largest_strain_of_either_grain_in_the_plane_percent": 0.0, "r²SCAN_lattice_constants_A": [3.801, 3.801, 3.801]}, "guests_per_nm2": 1.09, "segregation_energy_eV": {"r²SCAN": -0.1, "PBEsol": -0.2, "RPBE": -0.1}, "resistance": {"r²SCAN": {"specific_resistance_fOhm_m2": 0.494, "conductance_per_fOhm_m2": 1.089, "perfect_crystal's_ballistic_conductance_per_fOhm_m2": {"lower grain": 2.36, "upper grain": 2.35}, "percent_of_channels_reflected": {"lower grain": 53.9, "upper grain": 53.6}, "percent_that_must_reflect_for_want_of_a_channel_at_the_same_wavevector_of_this_cell": {"lower grain": 5.0, "upper grain": 4.0}, "change_in_the_resistance_on_every_other_k_point_percent": 0.8}, "PBEsol": {"specific_resistance_fOhm_m2": 0.499, "conductance_per_fOhm_m2": 1.079, "perfect_crystal's_ballistic_conductance_per_fOhm_m2": {"lower grain": 2.35, "upper grain": 2.33}, "percent_of_channels_reflected": {"lower grain": 54.0, "upper grain": 53.6}, "percent_that_must_reflect_for_want_of_a_channel_at_the_same_wavevector_of_this_cell": {"lower grain": 5.0, "upper grain": 4.0}, "change_in_the_resistance_on_every_other_k_point_percent": 0.7}, "LAK": {"specific_resistance_fOhm_m2": 0.485, "conductance_per_fOhm_m2": 1.104, "perfect_crystal's_ballistic_conductance_per_fOhm_m2": {"lower grain": 2.39, "upper grain": 2.37}, "percent_of_channels_reflected": {"lower grain": 53.8, "upper grain": 53.3}, "percent_that_must_reflect_for_want_of_a_channel_at_the_same_wavevector_of_this_cell": {"lower grain": 6.0, "upper grain": 5.0}, "change_in_the_resistance_on_every_other_k_point_percent": 0.7}}, "its_range_across_methods_as_percent_of_their_mean": 2.8, "resistivity_that_one_such_boundary_across_a_line_every_10_nm_would_add_uOhm_cm": {"r²SCAN": 4.94, "PBEsol": 4.99, "LAK": 4.85}, "the_clean_boundary": {"r²SCAN_energy_J_m2": 1.65, "specific_resistance_fOhm_m2": {"r²SCAN": 0.445, "PBEsol": 0.456, "LAK": 0.432}}, "added_resistance": {"fOhm_m2": {"r²SCAN": 0.049, "PBEsol": 0.043, "LAK": 0.053}, "as_percent_of_the_clean": {"r²SCAN": 10.9, "PBEsol": 9.5, "LAK": 12.2}, "agreement": "Every method has the resistance rise.", "fOhm_m2_on_every_other_k_point": {"r²SCAN": 0.049, "PBEsol": 0.045, "LAK": 0.054}}, "the_boundary": {"about": "In r²SCAN, against the perfect crystal with as many atoms. An atom is disturbed if its dozen or so nearest neighbours lie, as a root mean square, over 0.27 Å from their places on either side. Those counts, the distances and the holes are of the host's atoms alone. A guest's neighbours reach to 1.25 times its shortest bond to another element, allowing for the atoms' sizes.", "guests": [{"height_over_the_boundary's_plane_A": 2.1, "neighbours_A": [["Rh", 1.98], ["Rh", 2.13], ["Rh", 2.14], ["Rh", 2.14], ["Rh", 2.15]], "Voronoi_volume_A3": 10.6, "Bader_charge_e": -0.89}], "the_guest_in_the_bulk": {"sort": "an added atom", "neighbours_A": [["Rh", 1.91], ["Rh", 1.91], ["Rh", 1.91], ["Rh", 1.91]], "Voronoi_volume_A3": 10.2, "Bader_charge_e": -0.87}, "farthest_that_a_host_atom_moved_A": 1.0, "with_the_guests": {"repeat's_area_A2": 91.9, "excess_volume_A3_per_A2": 0.43, "disturbed_atoms_per_nm2": 43.5, "thickness_of_their_layer_A": 7.1, "change_in_pairs_within_3.24_A_per_nm2": {"Rh–Rh": -27.2}, "shortest_distances_A": {"Rh–Rh": {"here": 2.45, "in_the_bulk": 2.69}}, "roomiest_hole's_distance_to_its_atoms_A": {"here": 2.19, "in_the_bulk": 1.9}}, "clean": {"repeat's_area_A2": 91.9, "excess_volume_A3_per_A2": 0.34, "disturbed_atoms_per_nm2": 39.2, "thickness_of_their_layer_A": 6.5, "change_in_pairs_within_3.24_A_per_nm2": {"Rh–Rh": -22.8}, "shortest_distances_A": {"Rh–Rh": {"here": 2.44, "in_the_bulk": 2.69}}, "roomiest_hole's_distance_to_its_atoms_A": {"here": 2.11, "in_the_bulk": 1.9}}}, "structure": {"repeat_in_the_plane_A": [[8.0623, 0.0, 0.0], [2.6874, 11.4019, 0.0]], "lower_crystal": {"fills_the_heights_below_A": -0.224, "vectors_A": [[-2.6874, 0.0, 0.0], [0.0, -11.4019, 0.0], [1.3437, -4.4341, 0.4479]], "atoms_A": [["Rh", 1.344, 5.701, 0.0]]}, "atoms_between_A": [["Rh", 4.033, 5.695, -0.022], ["Rh", 1.344, 5.701, 0.0], ["Rh", 6.717, 5.707, 0.022], ["Rh", 8.067, 1.272, 0.464], ["Rh", 5.371, 1.272, 0.465], ["Rh", 2.688, 1.286, 0.497], ["Rh", 6.714, 8.225, 0.848], ["Rh", 4.03, 8.223, 0.854], ["Rh", 9.401, 8.229, 0.874], ["Rh", 8.081, 3.798, 1.364], ["Rh", 2.691, 3.815, 1.379], ["Rh", 5.377, 3.81, 1.388], ["Rh", 6.72, 10.761, 1.763], ["Rh", 9.392, 10.775, 1.77], ["Rh", 4.035, 10.769, 1.772], ["Rh", 2.693, 6.324, 2.213], ["Rh", 8.067, 6.327, 2.241], ["Rh", 5.372, 6.328, 2.241], ["Rh", 6.71, 1.918, 2.71], ["Rh", 1.357, 1.926, 2.737], ["Rh", 4.034, 1.905, 2.738], ["Rh", 5.378, 8.841, 3.08], ["Rh", 8.029, 8.84, 3.081], ["Rh", 2.679, 8.852, 3.081], ["Rh", 6.754, 4.421, 3.599], ["Rh", 4.012, 4.425, 3.626], ["Rh", 1.368, 4.442, 3.64], ["Rh", 8.04, -0.001, 3.979], ["Rh", 2.704, -0.007, 4.006], ["Rh", 5.356, 0.013, 4.013], ["Rh", 9.445, 6.945, 4.474], ["Rh", 3.985, 6.964, 4.474], ["Rh", 6.739, 6.967, 4.489], ["Rh", 8.045, 2.557, 4.976], ["Rh", 5.385, 2.569, 5.037], ["Rh", 2.704, 2.554, 5.054], ["Rh", 9.335, 9.496, 5.226], ["Rh", 4.031, 9.501, 5.244], ["Rh", 6.672, 9.464, 5.344], ["Rh", 5.401, 5.127, 5.691], ["Rh", 8.113, 5.093, 5.88], ["Rh", 2.685, 5.113, 5.998], ["Rh", 1.334, 0.626, 6.112], ["Rh", 6.738, 0.626, 6.225], ["Rh", 4.061, 0.644, 6.32], ["Rh", 8.215, 7.615, 6.635], ["Rh", 5.108, 7.658, 6.709], ["Rh", 2.578, 9.835, 7.272], ["Rh", 1.098, 2.933, 7.342], ["Rh", 3.971, 2.999, 7.397], ["Rh", 8.061, 10.126, 7.512], ["Rh", 5.431, 10.156, 7.596], ["Rh", 6.607, 4.051, 7.674], ["Rh", 2.515, 7.258, 7.769], ["Rh", 4.52, 5.517, 7.972], ["Rh", 6.85, 1.718, 8.466], ["Rh", 0.998, 0.355, 8.552], ["Rh", 6.774, 8.146, 8.596], ["Rh", 8.211, 6.022, 8.693], ["Rh", 2.342, 4.672, 8.793], ["Rh", 4.549, 0.674, 9.18], ["Rh", 3.715, 9.136, 9.351], ["Rh", 9.546, 10.671, 9.504], ["Rh", 2.457, 2.202, 9.626], ["Rh", 8.2, 3.622, 9.788], ["O", 5.704, 7.211, 9.97], ["Rh", 5.986, 5.084, 10.006], ["Rh", 9.481, 8.046, 10.145], ["Rh", 3.663, 6.632, 10.15], ["Rh", 7.329, 9.69, 10.473], ["Rh", 5.097, 11.071, 10.572], ["Rh", 8.174, 1.163, 10.787], ["Rh", 5.902, 2.599, 10.809], ["Rh", 3.72, 4.064, 11.026], ["Rh", 1.454, 5.545, 11.128], ["Rh", 7.325, 7.036, 11.357], ["Rh", 5.075, 8.523, 11.542], ["Rh", 2.83, 9.987, 11.659], ["Rh", 5.965, 0.106, 11.812], ["Rh", 3.732, 1.547, 11.887], ["Rh", 1.484, 3.024, 12.057], ["Rh", 7.307, 4.472, 12.226], ["Rh", 5.056, 5.955, 12.411], ["Rh", 2.782, 7.451, 12.527], ["Rh", 8.643, 8.938, 12.657], ["Rh", 6.413, 10.434, 12.832], ["Rh", 1.482, 0.5, 12.966], ["Rh", 7.292, 1.987, 13.135], ["Rh", 5.054, 3.445, 13.249], ["Rh", 2.814, 4.926, 13.403], ["Rh", 8.632, 6.397, 13.543], ["Rh", 6.421, 7.884, 13.756], ["Rh", 4.175, 9.355, 13.863], ["Rh", 9.986, 10.838, 14.012], ["Rh", 5.057, 0.924, 14.174], ["Rh", 2.824, 2.391, 14.297], ["Rh", 8.652, 3.872, 14.465], ["Rh", 6.408, 5.344, 14.614], ["Rh", 4.153, 6.833, 14.759], ["Rh", 9.976, 8.304, 14.908], ["Rh", 7.759, 9.788, 15.078], ["Rh", 5.511, 11.26, 15.207], ["Rh", 0.579, 1.34, 15.342], ["Rh", 6.401, 2.822, 15.52], ["Rh", 4.164, 4.297, 15.65], ["Rh", 1.928, 5.772, 15.796], ["Rh", 7.755, 7.248, 15.965], ["Rh", 5.509, 8.726, 16.106], ["Rh", 3.259, 10.208, 16.246], ["Rh", 6.409, 0.288, 16.414], ["Rh", 4.162, 1.763, 16.553], ["Rh", 1.926, 3.236, 16.688], ["Rh", 7.754, 4.717, 16.852], ["Rh", 5.509, 6.194, 17.0]], "upper_crystal": {"fills_the_heights_above_A": 17.075, "vectors_A": [[8.0623, 0.0, 0.0], [2.6874, 11.4019, 0.0], [-2.2395, 1.478, 0.1493]], "atoms_A": [["Rh", 5.509, 6.194, 17.0]]}}, "run_times": ["relaxations of the guest in the boundary's holes, on the learned potential PET-MAD (224 atoms): 872 s on 32 vCPUs (AMD EPYC).", "r²SCAN relaxation of the boundary with its guest, in our DFT code (224 atoms): 403 s on 32 vCPUs (Intel Xeon).", "r²SCAN single points of the grains' perfect crystals, in our DFT code (1 atoms): 13 s on 16 vCPUs (AMD EPYC 9755).", "r²SCAN relaxation of the clean boundary, in our DFT code (222 atoms): 232 s on 32 vCPUs (Intel Xeon).", "relaxations of the guest in the perfect crystal's holes, on the learned potential PET-MAD (145 atoms): 76 s on 32 vCPUs (AMD EPYC).", "r²SCAN relaxation of the guest in the perfect crystal, in our DFT code, 3 runs (144 to 145 atoms): 12 to 27 s each on one H200.", "r²SCAN single point of the perfect supercell, in our DFT code, 2 runs (144 atoms): 12 to 71 s each on one H200.", "r²SCAN single point of the guest in the perfect crystal, in our DFT code (145 atoms): 108 s on one H200.", "PBEsol relaxation of the bulk, in our DFT code (1 atoms): 6 s on 16 vCPUs (AMD EPYC).", "PBEsol single point of the guest in the perfect crystal, in our DFT code (145 atoms): 65 s on one H200.", "PBEsol single point of the perfect supercell, in our DFT code (144 atoms): 40 s on one H200.", "RPBE relaxation of the bulk, in our DFT code (1 atoms): 6 s on 16 vCPUs (AMD EPYC).", "RPBE single point of the guest in the perfect crystal, in our DFT code (145 atoms): 72 s on one H200.", "RPBE single point of the perfect supercell, in our DFT code (144 atoms): 49 s on one H200.", "r²SCAN single point of the bicrystal with its guests, in our DFT code (224 atoms): 116 s on one H100.", "r²SCAN single points of the grains' perfect crystals, in our DFT code (1 atoms): 19 s on one H100.", "PBEsol single point of the bicrystal with its guests, in our DFT code (224 atoms): 50 s on one H100.", "PBEsol single points of the grains' perfect crystals, in our DFT code (1 atoms): 16 s on one H100.", "RPBE single point of the bicrystal with its guests, in our DFT code (224 atoms): 55 s on one H100.", "RPBE single points of the grains' perfect crystals, in our DFT code (1 atoms): 16 s on one H100.", "r²SCAN single point of the bicrystal, in our DFT code (222 atoms): 110 s on one H100.", "PBEsol single point of the bicrystal, in our DFT code (222 atoms): 60 s on one H100.", "RPBE single point of the bicrystal, in our DFT code (222 atoms): 52 s on one H100.", "r²SCAN transmission in our DFT code, 2 runs (312 to 313 atoms): 294 to 322 s each on one H100.", "PBEsol transmission in our DFT code, 2 runs (312 to 313 atoms): 247 to 257 s each on one H100.", "LAK transmission in our DFT code, 2 runs (312 to 313 atoms): 326 to 343 s each on one H100.", "r²SCAN relaxation of the boundary with its guests taken out again, in our DFT code (222 atoms): 27 s on one H100."]}